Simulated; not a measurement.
{"step": "CH3CHCH* → CH3CCH* + H*", "face": "θ-CuAl₂(101)", "about": "Part of a network of reactions for the thermal atomic layer deposition of CuAl2 on itself. The slab was cut from the crystal at rev-vdW-DF2's lattice (a = 6.044, c = 4.870 Å), and is 6.3 Å thick, with its lowest 42% of atoms held and Al and Cu outermost. In rev-vdW-DF2 its surface energy is 20% above that of the lowest face that was tried, (001), at chemical potentials midway between those of the film's equilibria with its two neighbouring solids. In rev-vdW-DF2's tests of this slab with Cl, CO and an adatom, a finer k-mesh than the energies' moved an energy of adsorption by up to 0.03 eV (2.5%), a wider cell (where the site was the same) by 0.01 eV (1.1%), and more held layers by 0.11 eV (10.4%), where the percentages are of those energies' mean size. By rev-vdW-DF2's static energies this ending would take up more Al even at the film's Al-poor limit, so a lone fragment here binds to a face that would probably be partly covered. The film is taken to be this form of the crystal, though it may grow in another, or be amorphous.", "method": "Plane-wave PAW DFT in our DFT code. rev-vdW-DF2 made the structures and vibrations, from starts that learned potentials proposed, and r²SCAN+rVV10, optB88-vdW and RPBE are single points on those structures. optB88-vdW is close kin to rev-vdW-DF2, so their agreement shows little, and RPBE has no dispersion, so it binds large fragments too weakly. A star marks what is adsorbed. Each fragment is alone in its cell on a clean face, where a film that grows is crowded and rough. Energies are electronic, with no zero-point energy unless they say so. The slab is Al48Cu24, with its lowest 30 atoms held, in a cell of 1.41 nm² by 22.5 Å, with a dipole correction. Its k-mesh is 2×2 shifted for structures and 3×3 shifted for energies, which are extrapolated from a Gaussian smearing of 0.2 eV. Each energy had a search for lower electronic states. rev-vdW-DF2's also tested for a magnet, and the other methods have spin only where it found one. Wavenumbers are with the slab held still, so by the reduced mass the stretch of a bond to one of its atoms is too low, by up to about half where that atom is much the lighter. Reactants and products are each at their lowest found, and apart, from runs that aren't among those timed here. Atoms count as bonded within 1.22 times the sum of their covalent radii plus 0.1 Å, and hollows of different stacking aren't told apart.", "search": "The learned potential PET-MAD began 18 scans and 40 guesses with the bonds half made, and refined the lowest, which it also tried at 24 other places. Another learned potential climbed from 32 copies of the lowest tops. DFT tried 2 of the lowest paths, and a lower one may exist. Moves between sites and conformers are taken to be faster than the step. One calculator jumped between all these structures, which is the likely cause of any warning on its trajectory's energy.", "known_errors": ["Against 15 barriers of small molecules on Ru, Rh, Ir and NiAl, derived from measurements (three are those of functionals that match molecular beams, one of them RPBE), the mean absolute error was 0.41 eV (46% of the mean size) in rev-vdW-DF2, 0.50 (55%) in r²SCAN+rVV10, 0.35 (39%) in optB88-vdW and 0.16 (18%) in RPBE. On average rev-vdW-DF2 put the 7 from the gas 0.56 eV (77%) too low, the 5 splittings on the surface 0.29 eV (31%) too low and the 3 recombinations 0.28 eV (22%) too high. In rev-vdW-DF2, 29 differences between them of over 0.2 eV (0.87 on average) were 58% off, and 86% had the right sign. So rev-vdW-DF2 missed our pass mark (0.2 eV and 25%, with differences under 50% off and 85% right in sign). RPBE met it. Trends between faces are barely tested. No measured case had a halogen, a precursor or a large ligand, or was on Mo or a silicide.", "A random 162 steps were searched again on PET-MAD alone, about three times as hard and from another seed. In rev-vdW-DF2 its top was over 0.1 eV lower (about 14% of a typical barrier) in 24, and that much higher in 11. Only 10 of the lower ones were converged saddles that lead to the products, and those were at most 0.5 eV lower.", "As a test of the program alone, VASP made r²SCAN+rVV10 single points on the same structures for 1099 steps of smaller fragments without spin. Its barriers differed from our DFT code's by a mean 0.004 eV (0.6% of their mean size), and by at most 0.03."], "outcome": "The top is a saddle that was converged on DFT's forces, with a negative curvature along its mode. DFT relaxations from its two sides gave the structures before and after it. Those could stop at 0.05 eV/Å, so either may be a shelf and no true minimum.", "top_above_the_reactants_eV": {"rev-vdW-DF2": 1.2, "r²SCAN+rVV10": 1.25, "optB88-vdW": 1.25, "RPBE": 1.37, "range": "0.17 eV, 13% of their mean size (0.05 eV without RPBE)"}, "reaction_energy_eV": {"rev-vdW-DF2": 0.21, "r²SCAN+rVV10": 0.17, "optB88-vdW": 0.19, "RPBE": 0.31, "range": "0.14 eV, 64% of their mean size (0.04 eV without RPBE)", "signs": "agree"}, "rates": {"about": "By transition-state theory, at kT/h over the highest in free energy of the top and the two sides, with no tunnelling, diffusion or count of equivalent paths. Where two fragments meet, a constant is per site, and is to be multiplied by both coverages. The adsorbate's atoms vibrate harmonically on a rigid slab, with imaginary modes and those under 50 cm⁻¹ raised to that, which understates the entropy of what is loosely bound.", "°C": [200, 300, 400], "forward": {"rev-vdW-DF2_zero_point_change_to_the_top_eV": -0.19, "rev-vdW-DF2_prefactor_over_the_top_at_300_°C_per_s": "2.6e+12", "log10_rate_constant_per_s": {"rev-vdW-DF2": [1.6, 3.5, 4.9], "r²SCAN+rVV10": [1.2, 3.2, 4.6], "optB88-vdW": [1.1, 3.1, 4.6], "RPBE": [-0.2, 2.1, 3.7], "range": [1.8, 1.4, 1.2], "range_without_RPBE": [0.5, 0.4, 0.3]}}, "backward": {"rev-vdW-DF2_zero_point_change_to_the_top_eV": -0.05, "rev-vdW-DF2_prefactor_over_the_top_at_300_°C_per_s": "6.9e+12", "log10_rate_constant_per_s": {"rev-vdW-DF2": [2.7, 4.5, 5.8], "r²SCAN+rVV10": [1.8, 3.8, 5.2], "optB88-vdW": [2.0, 3.9, 5.3], "RPBE": [2.1, 4.0, 5.3], "range": [0.9, 0.7, 0.6], "range_without_RPBE": [0.9, 0.7, 0.6]}}}, "in_rev-vdW-DF2": {"apart": {"CH3CHCH*": "C to 1 Al and 1 Cu; C to 1 Cu", "CH3CCH*": "C to 1 Al and 1 Cu (×2)", "H*": "H to 1 Al and 1 Cu"}, "along_the_path": {"before": {"eV_against_the_top_on_the_structures_mesh": -1.15, "parting_C3–H4_Å": 1.1, "bonded": "C to 1 Al and 1 Cu"}, "top": {"eV_against_the_top_on_the_structures_mesh": 0.0, "parting_C3–H4_Å": 1.6, "bonded": "C to 1 Al and 1 Cu (×2); H to 1 Al and 1 Cu"}, "after": {"eV_against_the_top_on_the_structures_mesh": -0.94, "parting_C3–H4_Å": 3.84, "bonded": "C to 1 Al and 1 Cu (×2); H to 1 Al and 1 Cu"}}, "at_the_top": {"bonds_to_the_slab_Å": {"C1–Al(s)": [1.97], "C1–Cu(s)": [2.17], "C3–Al(s)": [2.12], "C3–Cu(s)": [2.23], "H4–Al(s)": [1.81], "H4–Cu(s)": [1.85]}, "own_bonds_Å": {"C1–H2": 1.1, "C1–C3": 1.4, "C3–C5": 1.51, "C5–H6": 1.1, "C5–H7": 1.1, "C5–H8": 1.1}, "bader_charge_e": -1.47, "bader_charges_e": {"C1": -0.79, "H2": 0.03, "C3": -0.55, "H4": -0.2, "C5": 0.01, "H6": 0.02, "H7": 0.01, "H8": -0.01}, "work_function_eV": {"clean": 4.6, "with_it": 4.36}, "d_band_centre_of_the_bonded_atoms_when_clean_eV": -3.3, "largest_move_of_a_slab_atom_Å": 0.21, "wavenumbers_cm-1": "1113i 117 121 168 238 274 337 428 599 761 765 929 975 1001 1139 1230 1338 1348 1417 1424 2918 2958 2975 2995", "structure_Å": "C1 0.00 0.00 1.34; H2 -0.44 -0.23 2.32; C3 1.38 -0.13 1.21; H4 2.12 1.19 0.68; C5 2.25 -0.54 2.37; H6 2.34 0.30 3.08; H7 1.80 -1.39 2.91; H8 3.27 -0.82 2.06; Cu(s) 0.33 -1.54 -0.16; Al(s) -1.08 0.80 -0.09; Al(s) 2.30 0.03 -0.69; Cu(s) 3.24 2.34 -0.24"}}, "run_times": ["a search for a fragment's poses with the learned potential PET-MAD (80 atoms): 469 s on 16 vCPUs (AMD EPYC).", "a search for a step's saddles with the learned potential PET-MAD (80 atoms): 503 s on 16 vCPUs (AMD EPYC).", "rev-vdW-DF2 search for a saddle and its ends in our DFT code, with the learned potential PET-MAD choosing the steps (80 atoms): 1,118 s on 16 vCPUs (Intel Xeon).", "rev-vdW-DF2 relaxation of a slab in our DFT code (72 atoms): 53 s on 16 vCPUs (Intel Xeon).", "rev-vdW-DF2 single point on a slab in our DFT code, with a search for lower electronic states, 3 runs (72 to 80 atoms): 18 to 472 s each on 16 vCPUs (AMD EPYC, Intel Xeon).", "r²SCAN+rVV10 single point on a slab in our DFT code, with a search for lower electronic states, 2 runs (72 to 80 atoms): 152 to 201 s each on 16 vCPUs (AMD EPYC, Intel Xeon).", "optB88-vdW single point on a slab in our DFT code, with a search for lower electronic states, 2 runs (72 to 80 atoms): 28 to 46 s each on 16 vCPUs (AMD EPYC).", "RPBE single point on a slab in our DFT code, with a search for lower electronic states, 2 runs (72 to 80 atoms): 21 to 102 s each on 16 vCPUs (AMD EPYC, Intel Xeon).", "searches for saddles and their ends with a learned potential, and not DFT (80 atoms): 25 s on one shared H100.", "rev-vdW-DF2 force constants of an adsorbate by finite differences in our DFT code, 2 runs (80 atoms): 374 to 655 s each on 16 vCPUs (AMD EPYC, Intel Xeon)."]}